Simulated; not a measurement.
{"formula": "CsSnBrCl2", "space_group": "I4/mcm", "property": "orbital make-up of the electronic states", "method": {"name": "r²SCAN+rVV10, with Löwdin's projections of the states", "program": "our DFT code", "known_error": "In our tests on 61 crystals, our DFT code and VASP agreed within 0.05 eV on a centre and 1 point on a share nine times in ten, but another choice of orbitals often changes a share by 10 to 60% of itself, and typically moves a centre by 0.1 eV, or by 0.3 for an early metal's d and 0.7 for a metal's p."}, "notes": ["Our DFT code projects the states on free atoms' orbitals, made orthogonal by Löwdin's method, and our own script averages over energy, so counts and shares are approximate.", "A shell's centre is the mean energy of the middle 80% of its filled states, over all its element's atoms, and its marks are the means around their 10% and 90% points. Its count includes its share of the bonds, so a formally empty shell has one too.", "Energies are from the valence-band top, and states are counted down to −17 eV. A shell may have gaps between its marks, so its centre is a mean and needn't be a level. Weight in a distant band can pull a mark far out, and the centre too.", "The shares of the highest filled and the lowest empty state are means over any states that are degenerate with them. Those within 0.3 eV can differ, since a flatter band nearby can outweigh that state.", "The rest of the states lies in shells that aren't named, such as most elements' outer s, or in no orbital, as between the atoms. Most metals' empty p shells aren't projected on, so their neighbours' counts and shares take in part of that weight.", "The empty d shell of Cs isn't projected on, so the other atoms' shares take in part of that weight.", "These states are calculated without spin–orbit coupling, which would split Br 4p, Cs 5p and Sn 5p.", "The remaining notes are on the crystal's structure and ground state.", "With spin–orbit coupling a gap in r²SCAN+rVV10 is usually too narrow, so it needn't be nearer the real one than the gap without."], "caution": "The crystal's structure or ground state is in some doubt; see the notes after the results.", "values": {"filled_shells": {"Cs 5p": {"electrons_per_atom": 6.0, "centre_eV": -9.02, "lower_mark_eV": -9.1, "upper_mark_eV": -9.0}, "Sn 5s": {"electrons_per_atom": 1.9, "centre_eV": -6.15, "lower_mark_eV": -9.6, "upper_mark_eV": -1.5}, "Sn 5p": {"electrons_per_atom": 1.4, "centre_eV": null, "lower_mark_eV": null, "upper_mark_eV": -2.9}, "Br 4p": {"electrons_per_atom": 5.5, "centre_eV": -3.74, "lower_mark_eV": -5.5, "upper_mark_eV": -3.0}, "Cl 3p": {"electrons_per_atom": 5.5, "centre_eV": -4.05, "lower_mark_eV": -5.9, "upper_mark_eV": -3.0}}, "shares_within_0.3_eV_of_the_valence_band_top_percent": {"Sn 5s": 39, "Cl 3p": 33, "Br 4p": 18, "Sn 5p": 8, "the rest": 2}, "shares_within_0.3_eV_of_the_conduction_band_bottom_percent": {"Sn 5p": 83, "Br 4p": 2, "Cl 3p": 2, "Sn 5s": 1, "the rest": 12}, "shares_of_the_highest_filled_state_percent": {"Sn 5s": 43, "Cl 3p": 36, "Br 4p": 20}, "shares_of_the_lowest_empty_state_percent": {"Sn 5p": 88, "the rest": 12}}, "structure": {"cell": {"a": 7.668, "c": 11.733}, "sites": [["Cs", "4b", 0, 0.5, 0.25], ["Sn", "4c", 0, 0, 0], ["Br", "4a", 0, 0, 0.25], ["Cl", "8h", 0.1914, 0.6914, 0]], "relaxed_in": "r²SCAN+rVV10", "starting_structure": "a calculated one, made by putting other elements into a structure from the Materials Project or the Crystallography Open Database and relaxing it with the learned potential PET-OMat"}, "ground_state": {"method": "r²SCAN+rVV10", "program": "our DFT code", "energy_above_hull_meV_per_atom": 14, "magnetic_order": "none"}, "notes_on_the_results": {"notes": ["Part of Sn 5p lies far down, among the s bands, which pull its lower mark down to −16.3 eV, and can pull its centre too, which comes out at −6.56 eV, so neither is given as a value.", "The highest energy at which Cs 5p holds most of the states is −8.92 eV, with no empty range between that and the next filled states.", "The remaining notes are on the crystal's structure and ground state.", "At its size, the gap in r²SCAN+rVV10 is typically 20 to 40% too narrow, by our tests, and can be under half the real one."]}, "run_times": {"this_property": ["Our DFT code, r²SCAN+rVV10 single point with density of states (10 atoms, 5×5×5 k-mesh, 10×10×10 k-mesh for the density of states): 23 s on 16 vCPUs (Intel Xeon)."]}}